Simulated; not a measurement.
{"fragment": "SiH3", "formula": "SiH3", "covered_by": "acac*, 3 in the cell, or 1.9 a nm²", "abbreviations": {"acac": "acetylacetonate, C5H7O2"}, "face": "NiSi(111)", "about": "Part of a network of reactions for the thermal atomic layer deposition of NiSi on itself. The slab was cut from the crystal at rev-vdW-DF2's lattice (a = 5.156, b = 3.364, c = 5.600 Å), and is 8.2 Å thick, with its lowest 57% of atoms held and Ni and Si outermost. In rev-vdW-DF2 it had the lowest surface energy, by only 1 to 3%, of 39 endings of 9 low-index faces that aren't polar, each in its smallest cell, at chemical potentials midway between those of the film's equilibria with its two neighbouring solids. In rev-vdW-DF2's tests of this slab with Cl, CO and an adatom, a finer k-mesh than the energies' moved an energy of adsorption by up to 0.01 eV (0.8%), a wider cell (where the site was the same) by 0.009 eV (0.7%), and more held layers by 0.03 eV (2.3%), where the percentages are of those energies' mean size.", "method": "Plane-wave PAW DFT in our DFT code. rev-vdW-DF2 made the structures and vibrations, from starts that learned potentials proposed, and r²SCAN+rVV10, optB88-vdW and RPBE are single points on those structures. optB88-vdW is close kin to rev-vdW-DF2, so their agreement shows little. RPBE has no dispersion, so it binds large fragments too weakly, to the slab and to each other. A star marks what is adsorbed. Energies are electronic, with no zero-point energy unless they say so. PET-MAD ran with D3 dispersion. The slab is Ni56Si64, with its lowest 68 atoms held, in a cell of 1.54 nm² by 25 Å, with a dipole correction. Its k-mesh is 2×2 shifted for structures and 3×3 shifted for energies, which are extrapolated from a Gaussian smearing of 0.2 eV. Each energy had a search for lower electronic states. rev-vdW-DF2's also tested for a magnet, and the other methods have spin only where it found one. In a bond or a structure the slab's atoms are marked (s) and the layer's (l), and z is from the slab's highest atom under the layer alone. Atoms count as bonded within 1.22 times the sum of their covalent radii plus 0.1 Å, and hollows of different stacking aren't told apart. Wavenumbers are with the slab held still, so by the reduced mass the stretch of a bond to one of its atoms is too low, by up to about half where that atom is much the lighter. The layer is held still too, so the stretch of a heavy atom's bond to one of its light atoms can be several times too low. The layer's copies are spectators, and whatever the equation names is added to them. Every structure has that same count, which stay whole on the slab but are arranged anew, and its energy is taken against the layer alone, as its own search arranged it, which needn't be the lowest way. What is added can squeeze the spectators into the rest of a small cell, which can cost more than on a wide face at this coverage. Only a metal atom that is added, bare or in a complex, may bond to spectators, and not if one of its ligands is their like. Any other bond to one counts as another species, and so as another step. Whether such a layer would form, or last at a process's temperature, isn't tested here.", "the_layer_alone_in_rev-vdW-DF2": {"copies_by_their_bonds": {"C to 1 Ni; C to 1 Si; O to 1 Si (×2)": 2, "C to 1 Si (×2); O to 1 Ni; O to 1 Si": 1}}, "known_errors": ["Against 9 binding energies of H, O and small molecules on Ru, Rh and Ir, derived from measurements, the mean absolute error was 0.33 eV (29% of the mean size) in rev-vdW-DF2, 0.49 (43%) in r²SCAN+rVV10, 0.33 (29%) in optB88-vdW and 0.29 (25%) in RPBE. In rev-vdW-DF2, all of them were too strong. RPBE's error is mostly that of NH₃ and two alkanes, which it binds too weakly or not at all. In rev-vdW-DF2, 7 differences between them of over 0.2 eV (0.61 on average) were 25% off, and 100% had the right sign. So rev-vdW-DF2 missed our pass mark (0.2 eV and 25%, with differences under 50% off and 85% right in sign). Trends between faces are barely tested. No measured case had a halogen, a precursor or a large ligand, or was on Mo or a compound.", "That check is of clean faces. Among spectators only two values were checked, water's binding among O on Ru and CO's barrier to burning among O on Rh (with 0.44 of a layer, against the measured 0.5), and the mean absolute error was 0.18 eV (20% of the mean size) in rev-vdW-DF2, 0.33 (37%) in r²SCAN+rVV10, 0.18 (21%) in optB88-vdW and 0.27 (30%) in RPBE. These are too few for a pass.", "A lower arrangement may exist. A fragment that is no step's reactant has seldom had such a start.", "Of 161 random states and tops on covered faces, a search twice as long from another seed found one lower by over 0.1 eV for 29 (18%), by 1.12 eV at most, and only a higher one for 25. It found one for 1 of the 2 that had none.", "In 14 random cases with no spin in the narrower cells, VASP's r²SCAN+rVV10 gave the saddles' heights over their two ends within 0.008 eV of this program's on average (1.0% of their mean size), and 0.04 eV at worst."], "search": "The learned potential PET-MAD relaxed 64 starts, and then 32 changes to the lowest. Some were set aside, as it bonded to a spectator (6 starts); a spectator broke up (1 start); one of the slab's atoms left its site (1 start). Another learned potential relaxed the lowest again. DFT relaxed 4 of the proposed structures.", "reaction": "SiH4(g) → SiH3* + 0.5 H2(g)", "its_energy_eV": {"covered": {"rev-vdW-DF2": -0.75, "r²SCAN+rVV10": -0.86, "optB88-vdW": -0.78, "RPBE": -0.26, "range": "0.60 eV, 91% of their mean size (0.11 eV without RPBE)", "signs": "agree"}, "clean": {"rev-vdW-DF2": -0.88, "r²SCAN+rVV10": -0.97, "optB88-vdW": -0.89, "RPBE": -0.53}}, "rise_from_the_clean_face_eV": {"rev-vdW-DF2": 0.12, "r²SCAN+rVV10": 0.11, "optB88-vdW": 0.1, "RPBE": 0.27, "range": "0.17 eV, 113% of their mean size (0.02 eV without RPBE)", "signs": "agree"}, "in_rev-vdW-DF2": {"bonded": "Si to 1 Si", "bonded_on_the_clean_face": "Si to 1 Si", "bonds_to_the_slab_Å": {"Si1–Si(s)": [2.37]}, "own_bonds_Å": {"Si1–H2": 1.5, "Si1–H3": 1.5, "Si1–H4": 1.5}, "bader_charge_e": -0.04, "bader_charges_e": {"Si1": 1.91, "H2": -0.65, "H3": -0.64, "H4": -0.65}, "work_function_eV": {"the_layer_alone": 3.85, "with_it": 3.89}, "wavenumbers_cm-1": "82 115 194 270 450 465 821 899 920 2096 2125 2135", "to_the_nearest_spectators_Å": ["Si1–H(l) 2.70", "Si1–H(l) 3.40", "Si1–H(l) 3.61"], "structure_Å": "Si1 0.00 0.00 2.32; H2 -1.03 -1.03 2.66; H3 -0.55 1.33 2.72; H4 1.20 -0.29 3.18; Si(s) 0.65 -0.08 0.04; H(l) 1.88 1.88 2.77; H(l) 0.30 -3.37 2.62; H(l) 2.58 -2.52 2.12"}, "notes": ["Some of the clean face's values are from a cell of another width."], "run_times": ["a search for a fragment's layers with the learned potential PET-MAD (190 atoms): 1,984 s on 16 vCPUs (AMD EPYC).", "anneals by molecular dynamics, and relaxations with a learned potential, and not DFT (162 atoms): 159 s on one shared H100.", "relaxations with a learned potential, and not DFT, 2 runs (162 to 166 atoms): 2 s each on one shared H100.", "rev-vdW-DF2 relaxation of a slab in our DFT code, 8 runs (162 to 166 atoms): 160 to 664 s each on 16 vCPUs (AMD EPYC, Intel Xeon).", "rev-vdW-DF2 single point on a slab in our DFT code, with a search for lower electronic states, 5 runs (162 to 166 atoms): 59 to 1,455 s each on 16 vCPUs (AMD EPYC, Intel Xeon).", "a search for a fragment's poses with the learned potential PET-MAD (124 atoms): 266 s on 16 vCPUs (Intel Xeon).", "a search for a fragment's poses among spectators with the learned potential PET-MAD (166 atoms): 857 s on 16 vCPUs (AMD EPYC).", "r²SCAN+rVV10 single point on a slab in our DFT code, with a search for lower electronic states, 2 runs (162 to 166 atoms): 337 to 350 s each on 16 vCPUs (AMD EPYC, Intel Xeon).", "optB88-vdW single point on a slab in our DFT code, with a search for lower electronic states, 2 runs (162 to 166 atoms): 77 to 209 s each on 16 vCPUs (AMD EPYC, Intel Xeon).", "RPBE single point on a slab in our DFT code, with a search for lower electronic states, 2 runs (162 to 166 atoms): 61 to 92 s each on 16 vCPUs (AMD EPYC).", "rev-vdW-DF2 force constants of an adsorbate by finite differences in our DFT code (166 atoms): 602 s on 16 vCPUs (AMD EPYC)."]}